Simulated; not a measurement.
{"property": "core-level binding energies and their shifts (XPS)", "surface": "Ir(111), with a quarter layer of O in fcc hollows (2×2)", "species": "CO (carbon monoxide), adsorbed whole. Its C is bonded to 1 Ir of the surface.", "structure_from": "r²SCAN+rVV10 in our DFT code relaxed it, after a search with a learned potential. It's the lowest structure found in which the adsorbate stays whole, and its reactions, which may lead lower, weren't searched for. In that functional it lies at -2.39 eV from the clean slab and the free adsorbate.", "series": ["Core levels after adsorption of light diatomic gases on Ir(111), with a quarter layer of O in fcc hollows (2×2), changing the molecule", "Core levels after adsorption of CO on metals with adsorbed O, changing the metal, with its usual cover of O"], "slab": "The slab was cut from the bulk crystal, with 4 atomic layers. The lowest 2 are held at the bulk's places. Here its cell has 64 Ir, 5 O and C in all, on 1.02 nm², which makes 0.98 of the added species per nm².", "definition": "A binding energy is the energy that takes one electron out of that atom's core shell, with the other electrons relaxed and the nuclei held, as in the main line of an X-ray photoelectron spectrum (XPS). It counts from the Fermi level. For a shift from a gas, the clean face's work function is added. A shift is this line less the other, so that a positive one is a higher binding energy. Its initial-state part is the change in the depth of the shell's Kohn–Sham level without a hole, and its final-state part is the rest, which is negative where the hole is better screened. Satellites, multiplets and vibrations are left out.", "method": "Plane-wave PAW DFT in VASP 6.6.1, in r²SCAN, RPBE and PBEsol, all on that one structure, with a cutoff of 450 eV, real-space projectors, Gaussian smearing of 0.15 eV, a shifted 3×3 mesh, and the Coulomb kernel cut off across the vacuum. The PAW files are Ir, O and C. Each energy is the difference of two self-consistent total energies, with and without the hole (ΔSCF). The hole is spherical and has no spin, and the rest of the core is frozen. The runs have no spin. The electron goes to the Fermi level. Our own classical correction, for a charge and its mirror image with the calculated dipole, takes out the repulsion of the hole's periodic images. Charges are Bader's, from critic2, and count the hole's own. They're only a rough guide to a shift, since a hole makes its atom's basin swell, and the border between two atoms of one element moves easily. So a species' gain of Bader electrons overstates what the hole draws from the slab, most of all where its atom is bonded to the surface. A bond here is a distance within about 0.4 Å of the sum of two covalent radii.", "scale": "The calculation gives only differences, so each functional is made to match one measured line of each element, which no shift depends on: C 1s at 290.84 eV in CH4 gas (as given by Wang and Chong, 2025); O 1s at 539.9 eV in H2O gas (as given by Ozaki et al., 2016); Ir 4f7/2 at 60.8 eV from the Fermi level in iridium (as given by the X-Ray Data Booklet).", "known_errors": "Our lab check was on faces of metals, clean and with atoms or small molecules. r²SCAN missed 19 measured shifts of the substrate's own top atoms by 0.07 eV on average, or 20% of their mean size (RPBE by 0.06 eV and PBEsol by 0.06 eV), and by 0.1 at most, and had the right sign in 15 of the 15 of 0.2 eV or more. It missed 34 binding energies by 0.20 eV on average, or 0.05% (RPBE by 0.26 eV and PBEsol by 0.27 eV), and by 0.7 at most. In a change of those from one species or surface to another it missed by 0.29 eV, or 23% of the changes' mean size. That met our own marks. On the molecules by which we chose the PAW files, r²SCAN's shifts differed on average from those of all-electron PySCF, whose whole core relaxes, by 0.05 eV for C (1%; 10 molecules; 0.03 eV in the final-state part alone) and 0.03 eV for O (2%; 8 molecules; 0.05 eV in the final-state part alone). No all-electron calculation has tested the frozen core of Ir. In tests on Al, Cu or Ru, a line moved by 0.02 eV on average and 0.07 at most with the holes twice as far apart, at the same coverage (6 holes, in PBEsol); by 0.01 eV on average and 0.02 at most with a finer k-mesh (6 holes, in PBEsol); by 0.04 eV on average and 0.14 at most with a cutoff of 600 eV and exact projectors (6 holes, in r²SCAN). At the top of a tall species the holes' distance moved one by 0.11 eV. No thicker slab of a metal was tested. No shift of a surface species from a free molecule was checked against measurements, and such a one also has the error of the face's vacuum level. The lines are for this coverage, and include the field of the species in the other cells. In three PBEsol tests outside metals, a quarter of the coverage moved a line by 0.14 to 0.37 eV, or 14 to 27% of the species' change to the vacuum level. A line also depends on its structure: bonds 0.02 Å shorter moved one molecule's Hf 4f by 0.22 eV.", "substrate": {"about": "Its own lines are of a hole in a supercell of 64 atoms of the bulk crystal, at the slab's calculated lattice. The scales' crystals have lattices of their own, so even a pure metal's line can differ a little from the one that sets its scale.", "binding_energy_eV": {"Ir 4f7/2": {"r²SCAN": 60.81, "RPBE": 60.81, "PBEsol": 60.81}}, "clean_face's_work_function_eV": {"r²SCAN": 5.71, "RPBE": 5.47, "PBEsol": 5.73}, "work_function_with_the_species_in_r²SCAN_eV": 5.85}, "lines": [{"line": "C 1s", "atom": "C1", "which_is": "C in CO, bonded to O, and to Ir of the surface", "atoms_like_it_with_itself": 1, "bond_lengths_ang": {"O": [1.14], "surface Ir": [1.84]}, "height_over_the_clean_face's_outermost_heavy_atom_ang": 0.8, "binding_energy_eV": {"r²SCAN": 286.08, "RPBE": 285.9, "PBEsol": 286.1}, "shifts": [{"from": "free CO's C bonded to O", "eV": {"r²SCAN": -4.55, "RPBE": -4.75, "PBEsol": -4.56}, "initial-state_part_in_r²SCAN_eV": 1.19, "final-state_part_in_r²SCAN_eV": -5.74}], "in_r²SCAN": {"bader_charge_without_and_with_the_hole_e": [1.04, 0.33], "species'_gain_of_bader_electrons_with_the_hole": 1.07, "correction_for_the_hole's_images_already_included_eV": -0.01}}, {"line": "O 1s", "atom": "O2", "which_is": "O in CO, bonded to C", "atoms_like_it_with_itself": 1, "bond_lengths_ang": {"C": [1.14]}, "height_over_the_clean_face's_outermost_heavy_atom_ang": 1.9, "binding_energy_eV": {"r²SCAN": 532.1, "RPBE": 532.08, "PBEsol": 532.15}, "shifts": [{"from": "free CO's O bonded to C", "eV": {"r²SCAN": -4.83, "RPBE": -5.0, "PBEsol": -4.86}, "initial-state_part_in_r²SCAN_eV": -0.18, "final-state_part_in_r²SCAN_eV": -4.65}], "in_r²SCAN": {"bader_charge_without_and_with_the_hole_e": [-1.11, -0.69], "species'_gain_of_bader_electrons_with_the_hole": 0.86, "correction_for_the_hole's_images_already_included_eV": -0.03}}, {"line": "Ir 4f7/2", "atom": "Ir3", "which_is": "surface Ir bonded to 9 Ir, and to C of the species", "atoms_like_it_with_itself": 1, "bond_lengths_ang": {"Ir": "2.73 to 2.84", "species C": [1.84]}, "height_over_the_clean_face's_outermost_heavy_atom_ang": -1.1, "binding_energy_eV": {"r²SCAN": 60.97, "RPBE": 60.93, "PBEsol": 60.91}, "shifts": [{"from": "the substrate's own line", "eV": {"r²SCAN": 0.16, "RPBE": 0.13, "PBEsol": 0.11}, "initial-state_part_in_r²SCAN_eV": -0.21, "final-state_part_in_r²SCAN_eV": 0.37}], "in_r²SCAN": {"bader_charge_without_and_with_the_hole_e": [0.1, -0.07], "correction_for_the_hole's_images_already_included_eV": 0.0}}], "agreement_of_the_functionals": {"shifts_whose_sign_they_agree_on": 3, "shifts_whose_sign_they_disagree_on": 0, "their_mean_span": "0.14 eV, or 4% of the shifts' mean size"}, "clean_face's_top_atoms'_binding_energies_in_r²SCAN_eV": ["O bonded to 3 Ir, 0.0 Å deep: 530.22", "Ir bonded to O and 9 Ir, 1.2 Å deep: 60.71", "Ir bonded to 9 Ir, 1.3 Å deep: 60.08", "Ir bonded to 12 Ir, 3.4 Å deep: 60.88"], "structure": {"about": "In Å, with z along the outward normal. The atoms with lines are numbered, and the rest of the species and the slab's nearest atoms follow.", "cell_ang": [[10.844, 0.0, 0.0], [-5.422, 9.391, 0.0], [0.0, 0.0, 20.0]], "atoms": ["C1 0.00 0.00 0.00", "O2 -0.01 0.00 1.14", "Ir3 0.01 0.00 -1.84", "Ir -1.41 -2.33 -1.98", "Ir -2.72 -0.08 -1.98", "Ir 1.43 -2.33 -1.98", "Ir -1.29 2.40 -1.98", "Ir 2.73 -0.07 -1.98", "Ir 1.31 2.39 -1.98", "Ir 0.01 -1.56 -4.21", "Ir -1.34 0.77 -4.22", "Ir 1.36 0.77 -4.21", "O -2.71 1.57 -0.79", "O 0.00 -3.15 -0.78", "O 2.73 1.57 -0.78"]}, "run_times": ["the ground state of a slab in VASP, in PBEsol and then RPBE and then r²SCAN (70 atoms): 2,552 s on 16 vCPUs (AMD EPYC).", "a core hole of a slab in VASP, in PBEsol and then RPBE and then r²SCAN, 3 runs (70 atoms): 1,467 to 2,331 s each on 16 vCPUs (AMD EPYC, Intel Xeon)."]}